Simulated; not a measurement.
{"formula": "NiCo3Te8", "space_group": "R-3m", "property": "Bader charges", "method": {"name": "r²SCAN+rVV10, with Bader's analysis of the density", "program": "our DFT code", "known_error": "In our tests on over 100 crystals, our DFT code's and VASP's mean charges of an element differed by 0.01 e in the median, and by about 0.3 e at most, in perchlorates, where our DFT code's match a calculation with all the electrons."}, "notes": ["A Bader charge is not an oxidation state: in a salt it's usually smaller, and in an alloy it also counts how the atoms share the space.", "Our own script averages the atoms' charges, and gives any maximum of the density on a bond between two like atoms of a non-metal or metalloid to those atoms.", "Electrons between the atoms, as in an electride, count as an atom's unless the density has a maximum there.", "The values leave out spin–orbit coupling."], "structure": {"cell": {"a": 7.417, "c": 17.811}, "sites": [["Ni", "3a", 0, 0, 0], ["Co", "9e", 0.5, 0, 0], ["Te", "6c", 0, 0, 0.2564], ["Te", "18h", 0.1645, 0.8355, 0.5905]], "relaxed_in": "r²SCAN+rVV10", "starting_structure": "a calculated one from the Alexandria database"}, "values": {"mean_charges_e": {"Ni": 0.04, "Co": 0.1, "Te": -0.04}, "mean_basin_volumes_Å3": {"Ni": 12.3, "Co": 11.9, "Te": 29.4}}, "ground_state": {"method": "r²SCAN+rVV10", "program": "our DFT code", "energy_above_hull_meV_per_atom": 34, "magnetic_order": "none"}, "run_times": {"this_property": ["Our DFT code, r²SCAN+rVV10 single point with Bader charges (12 atoms, 7×7×7 k-mesh): 18 s on 16 vCPUs (AMD EPYC)."]}}